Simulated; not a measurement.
{"formula": "LaYGa", "space_group": "P4/nmm", "property": "relaxed structure and formation energy", "method": {"name": "r²SCAN", "program": "dft", "known_error": "On alloys and other crystals with few anions or none in our tests, it missed measured formation enthalpies by 0.05 eV per atom and volumes by 1.5% on average. Its competing phases and elements may have used any of our builds. Put on one zero, their energies agreed within 0.13 meV per atom in nine of ten, but about one magnetic run in fifty ended in another state."}, "notes": ["A learned potential took the relaxation's first steps, and DFT finished it. No distortion of lower symmetry was looked for, except any that an order of spins or orbitals brings, so the crystal may be unstable against one.", "The hull is built from a list of measured and predicted phases of these elements, in the same method. Most of those were relaxed by a learned potential and then loosely by DFT, which in a few left the potential's cell as it was.", "In our tests the cohesive energies of 22 transition metals missed by 0.4 eV per atom on average, and a compound carries its elements' errors in proportion.", "The states at the Fermi level are averaged over about 0.1 eV.", "The formation energy is relative to double hcp La, hcp Y (ferromagnetic in r²SCAN, unlike the real metal; the moments lower that metal by about 40 meV per Y atom) and α-Ga.", "r²SCAN can give a metal moments that are too large, or that the real one lacks, and can choose the wrong order."], "structure": {"origin_choice": 2, "cell": {"a": 4.733, "c": 7.934}, "sites": [["La", "2c", 0.25, 0.25, 0.3628], ["Y", "2a", 0.75, 0.25, 0], ["Ga", "2c", 0.25, 0.25, 0.7568]], "relaxed_in": "r²SCAN", "before_relaxation": {"source": "a calculated one from the Alexandria database", "space_group": "P4/nmm", "origin_choice": 2, "cell": {"a": 4.726, "c": 7.916}, "sites": [["La", "2c", 0.25, 0.25, 0.3611], ["Y", "2a", 0.75, 0.25, 0], ["Ga", "2c", 0.25, 0.25, 0.7534]]}}, "values": {"formation_energy_eV_per_atom": -0.481, "energy_above_hull_meV_per_atom": 50, "cohesive_energy_eV_per_atom": 4.11, "band_gap_eV": 0.0, "states_at_fermi_level_per_eV_per_atom": 0.66, "unenhanced_sommerfeld_coefficient_mJ_per_K2_per_mol_of_atoms": 1.56, "density_g_per_cm3": 5.56, "volume_Å3_per_atom": 29.63, "magnetic_order": "ferromagnetic", "kind_of_order_is_decided_in_this_method": true, "net_moment_μB_per_formula_unit": 1.07, "dimensions_of_bonding": 3, "is_polar": false, "nearest_neighbours_Å": {"Y–Ga": 3.05, "La–Ga": 3.13}, "neighbours": {"La": "5 Ga (1 at 3.13 and 4 at 3.48 Å), 4 Y at 3.73 Å and 4 La at 3.99 Å", "Y": "4 Ga at 3.05 Å, 4 Y at 3.35 Å and 4 La at 3.73 Å [cuboctahedron]", "Ga": "4 Y at 3.05 Å and 5 La (1 at 3.13 and 4 at 3.48 Å)"}, "lowest_mixture_of_other_formulas": [{"formula": "Y3Ga2", "space_group": "I4/mcm", "share_of_atoms": 0.556, "formation_energy_eV_per_atom": -0.653, "structure_is_from": "the Materials Project"}, {"formula": "La3Ga", "space_group": "P2_1/c", "share_of_atoms": 0.444, "formation_energy_eV_per_atom": -0.38, "structure_is_from": "our own calculations"}], "energy_above_that_mixture_meV_per_atom": 50}, "notes_on_the_results": {"notes": ["Another structure of this formula, one built by analogy with a form of CaYGa, in space group Pnma, lies 48 meV per atom below the crystal. That structure has a formation energy of −0.530 eV per atom and 29.1 Å³ per atom, and is listed with 12 atoms in its primitive cell. On its own mesh of k-points, that structure's gap is zero in r²SCAN."]}, "run_times": {"relaxation_and_ground_state": ["The learned potential PET-MAD, first guess at the structure, which DFT may not use (6 atoms): 14 s on 4 vCPUs (AMD EPYC).", "r²SCAN single point, 12 runs: from 8 s (6 atoms, 294 k-points, light settings) to 47 s (6 atoms, 294 k-points, spin-polarised, light settings) on 4 vCPUs (Intel Xeon), summing to 4.5 min.", "r²SCAN single point, 7 runs (12 atoms, spin-polarised): from 15 s to 41 s (both of those: 144 k-points, light settings) on 16 vCPUs, summing to 3.1 min.", "r²SCAN relaxation, 3 runs (spin-polarised): from 10 s (6 atoms, 216 k-points, 5 steps) to 37 s (12 atoms, 128 k-points, 7 steps) on 16 vCPUs (Intel Xeon), summing to 83 s.", "r²SCAN single point with band energies (6 atoms, 512 k-points, bands at 144 k-points, spin-polarised): 18 s on 16 vCPUs (Intel Xeon).", "Together these used 95 vCPU-minutes."]}}